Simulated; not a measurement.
{"material": "ScPt on O-terminated diamond(001)", "family": "contacts to diamond", "design": {"semiconductor": "diamond", "face": "(001)", "contact": "ScPt", "termination": "O"}, "name": "ScPt on O-terminated diamond(001)", "semiconductor": "diamond", "semiconductor_face": "(001)", "contact": "ScPt", "contact_structure": "relaxed from COD 1523662", "contact_space_group": "Pm-3m", "spin": "none, so any magnetic order is left out", "terminating_element": "O", "segregated_element": null, "method": "Periodic cells of alternating semiconductor and contact, each with two interfaces and its own orientation of the contact, which takes the strain. The learned potential PET-MAD chose each cell's endings and arrangement. Our DFT code then relaxed all but the semiconductor's middle in r²SCAN (PAW, 480 eV). A barrier joins r²SCAN's Fermi level to the bulk's HSE06 band edges through the electrostatic potential in that middle, with spin–orbit coupling in the valence edge. It and the interface energy are means of the cell's two interfaces. The interface energy is against the bulk semiconductor and the strained contact, whose strain energy is the learned potential's, at the chemical potentials given, which are in the middle of any range that is left free, and against the pure element for any added atoms. That with no reservoir has each cell at the potentials that favour it least, of those that the two crystals allow. A relaxation has settled once its forces are under 0.12 eV/Å and the next step promises under 0.03 eV, or once they are under 0.35 eV/Å and two steps have gained under 0.03 eV.", "check_against_measurements": {"summary": "This method failed its comparison with measurements on such contacts. Against published hole barriers of 38 contacts on bare or terminated diamond, it was 0.62 eV off (root mean square), and 0.31 eV too high on average. The difference between two contacts or terminations was 0.66 eV off, which ties with the 0.67 eV of predicting none. Compounds and interface energies are unchecked. That comparison came before terminated faces were made to keep their order, and a rerun of most of those cases was no better. The calculated gap is 5.30 eV, against a measured 5.47 (as quoted by Baumann and Nemanich, Journal of Applied Physics 83, 2072, 1998). So these values are this method's, and aren't known to be a real contact's.", "properties": {}}, "notes": ["with one cell, the barrier is that of the arrangement found, and another search could give a different one", "the interface energy includes the added atoms' binding, against their own gas or crystal, so it can be negative", "every interface is clean and at 0 K; the search lets the outer 3 to 4 Å of each crystal mix, which for a reactive metal can take up most or all of the contact, as that may be only 11 Å thick", "the search is short and can miss the lowest arrangement, and the barriers have no image lowering or band bending", "the k-mesh is shifted to leave out the zone's centre, so states at a band's very edge aren't sampled; a negative barrier means that the Fermi level lies in the band, and its size is rough", "VASP supplied the band edges' small steps from the k-mesh to the true extrema, and the spin–orbit shift", "each face has one terminating atom for each of its outer atoms, and the search favoured arrangements that keep that layer on it under the contact"], "electron_barrier_eV": 3.62, "hole_barrier_eV": 1.68, "hse06_band_gap_eV": 5.3, "interface_energy_J_per_m2": -6.06, "interface_energy_with_no_reservoir_J_per_m2": -5.23, "values_are": "means over the cells", "cells_without_a_result": 0, "barrier_standard_error_eV": 0.52, "barrier_standard_error_is": "from the 0.52 eV by which such a contact's cells usually scatter", "chemical_potentials_against_the_elements_eV": {"C": 0.0, "Sc": -1.32, "Pt": -1.32}, "cells": [{"contact_face": "(100)", "contact_strains_percent": [-3.0, -3.0], "area_angstrom2": 50.7, "formula": "C160O16Pt20Sc24", "electron_barrier_eV": 3.62, "hole_barrier_eV": 1.68, "interface_energy_J_per_m2": -6.06, "rough_electron_barriers_at_the_semiconductors_upper_and_lower_faces_from_the_field_in_its_middle_eV": [3.4, 3.83], "k_mesh": [4, 4, 1], "largest_force_eV_per_angstrom": 0.237, "relaxation_settled": true, "thickest_mixed_layer_angstrom": 0.0, "contact_atoms": 44, "contact_atoms_over_3.6_angstrom_from_the_semiconductors": 35, "structure_from_the_learned_potential": {"lattice_angstrom": [[5.035, 5.035, 0.0], [-5.035, 5.035, 0.0], [0.293, 2.619, 35.891]], "species": ["Pt", "Pt", "Pt", "Pt", "Pt", "Sc", "Sc", "Sc", "Sc", "O", "O", "O", "O", "O", "O", "O", "O", "C", "C", "C", "C", "C", "C", "C", "C", "C", "C", "C", "C", "C", "C", "C", "C", "C", "C", "C", "C", "C", "C", "C", "C", "C", "C", "C", "C", "C", "C", "C", "C", "C", "C", "C", "C", "C", "C", "C", "C", "C", "C", "C", "C", "C", "C", "C", "C", "C", "C", "C", "C", "C", "C", "C", "C", "C", "C", "C", "C", "C", "C", "C", "C", "C", "C", "C", "C", "C", "C", "C", "C", "C", "C", "C", "C", "C", "C", "C", "C", "C", "C", "C", "C", "C", "C", "C", "C", "C", "C", "C", "C", "C", "C", "C", "C", "C", "C", "C", "C", "C", "C", "C", "C", "C", "C", "C", "C", "C", "C", "C", "C", "C", "C", "C", "C", "C", "C", "C", "C", "C", "C", "C", "C", "C", "C", "C", "C", "C", "C", "C", "C", "C", "C", "C", "C", "C", "C", "C", "C", "C", "C", "C", "C", "C", "C", "C", "C", "C", "C", "C", "C", "C", "C", "C", "C", "C", "C", "C", "C", "O", "O", "O", "O", "O", "O", "O", "O", "Sc", "Sc", "Sc", "Sc", "Sc", "Pt", "Pt", "Pt", "Pt", "Pt", "Sc", "Sc", "Sc", "Sc", "Sc", "Pt", "Pt", "Pt", "Pt", "Pt", "Sc", "Sc", "Sc", "Sc", "Sc", "Pt", "Pt", "Pt", "Pt", "Pt", "Sc", "Sc", "Sc", "Sc", "Sc"], "cartesian_positions_angstrom": [[-2.675, 3.602, -11.827], [-1.779, 6.724, -11.794], [0.165, 2.567, -11.74], [1.293, 5.747, -11.61], [4.162, 4.619, -11.62], [1.314, 3.761, -9.488], [1.2, 8.82, -9.46], [-1.255, 1.292, -9.324], [-1.249, 6.264, -9.238], [2.472, 7.566, -8.395], [-2.57, 5.016, -8.385], [0.061, 5.003, -8.386], [0.035, 2.54, -8.374], [2.501, 2.52, -8.367], [0.016, 7.561, -8.374], [2.512, 5.03, -8.372], [0.02, 0.015, -8.37], [2.089, 7.551, -7.072], [0.446, 5.041, -7.063], [0.434, 2.527, -7.056], [0.436, 7.556, -7.063], [-2.955, 5.038, -7.061], [2.102, 5.038, -7.061], [2.091, 2.516, -7.053], [-4.61, 5.045, -7.053], [-2.603, 3.774, -6.248], [0.084, 3.787, -6.234], [0.075, 6.303, -6.247], [2.442, 6.297, -6.248], [0.084, 8.811, -6.238], [2.446, 3.777, -6.234], [-2.593, 6.295, -6.241], [0.082, 1.267, -6.237], [-1.263, 3.773, -5.422], [-1.249, 8.813, -5.416], [-1.255, 6.295, -5.409], [3.778, 6.299, -5.416], [1.258, 6.295, -5.272], [1.262, 3.78, -5.262], [-3.776, 3.775, -5.264], [-3.772, 6.302, -5.266], [-1.26, 5.033, -4.495], [-1.259, 7.557, -4.488], [3.777, 5.04, -4.491], [-1.259, 2.518, -4.491], [1.258, 5.041, -4.406], [-3.776, 5.04, -4.414], [1.259, 2.518, -4.408], [1.26, 7.55, -4.404], [0.0, 0.0, -3.561], [0.0, 2.518, -3.561], [-2.518, 2.518, -3.561], [-2.518, 5.036, -3.561], [2.518, 2.518, -3.561], [2.518, 5.036, -3.561], [0.0, 5.036, -3.561], [0.0, 7.553, -3.561], [0.0, 1.259, -2.67], [0.0, 3.777, -2.67], [-2.518, 3.777, -2.67], [-2.518, 6.294, -2.67], [2.518, 3.777, -2.67], [2.518, 6.294, -2.67], [0.0, 6.294, -2.67], [0.0, 8.812, -2.67], [-3.777, 3.777, -1.78], [1.259, 1.259, -1.78], [-1.259, 1.259, -1.78], [-1.259, 3.777, -1.78], [-1.259, 6.294, -1.78], [3.777, 3.777, -1.78], [1.259, 3.777, -1.78], [1.259, 6.294, -1.78], [-3.777, 5.036, -0.89], [1.259, 2.518, -0.89], [-1.259, 2.518, -0.89], [-1.259, 5.036, -0.89], [-1.259, 7.553, -0.89], [3.777, 5.036, -0.89], [1.259, 5.036, -0.89], [1.259, 7.553, -0.89], [-2.518, 2.518, 0.0], [-2.518, 5.036, 0.0], [0.0, 0.0, 0.0], [0.0, 2.518, 0.0], [0.0, 5.036, 0.0], [0.0, 7.553, 0.0], [2.518, 2.518, 0.0], [2.518, 5.036, 0.0], [-2.518, 3.777, 0.89], [-2.518, 6.294, 0.89], [0.0, 1.259, 0.89], [0.0, 3.777, 0.89], [0.0, 6.294, 0.89], [0.0, 8.812, 0.89], [2.518, 3.777, 0.89], [2.518, 6.294, 0.89], [-1.259, 1.259, 1.78], [-1.259, 3.777, 1.78], [-3.777, 3.777, 1.78], [1.259, 1.259, 1.78], [1.259, 3.777, 1.78], [1.259, 6.294, 1.78], [-1.259, 6.294, 1.78], [3.777, 3.777, 1.78], [-1.259, 2.518, 2.67], [-1.259, 5.036, 2.67], [-3.777, 5.036, 2.67], [1.259, 2.518, 2.67], [1.259, 5.036, 2.67], [1.259, 7.553, 2.67], [-1.259, 7.553, 2.67], [3.777, 5.036, 2.67], [0.0, 0.0, 3.561], [0.0, 2.518, 3.561], [-2.518, 2.518, 3.561], [-2.518, 5.036, 3.561], [2.518, 2.518, 3.561], [2.518, 5.036, 3.561], [0.0, 5.036, 3.561], [0.0, 7.553, 3.561], [0.001, 6.292, 4.446], [0.001, 1.262, 4.438], [0.003, 8.811, 4.443], [0.005, 3.775, 4.444], [2.513, 6.293, 4.454], [-2.51, 3.774, 4.454], [2.522, 3.781, 4.457], [-2.51, 6.294, 4.456], [1.249, 3.777, 5.341], [-1.245, 1.251, 5.336], [1.244, 6.305, 5.344], [1.246, 1.25, 5.337], [-1.241, 6.294, 5.345], [-1.239, 3.777, 5.34], [-1.242, 8.82, 5.338], [1.252, 8.818, 5.333], [-3.781, 5.028, 6.242], [-1.243, 2.51, 6.227], [1.244, 2.514, 6.223], [1.244, 5.043, 6.229], [-1.247, 7.561, 6.225], [-1.233, 5.034, 6.229], [3.784, 5.037, 6.239], [1.25, 7.563, 6.231], [-2.5, 5.03, 7.071], [2.515, 2.522, 7.064], [2.511, 5.042, 7.081], [2.52, 7.55, 7.076], [0.004, 7.557, 7.168], [-0.005, 10.079, 7.175], [0.005, 5.046, 7.174], [0.001, 2.518, 7.162], [-2.518, 6.295, 7.909], [2.517, 3.79, 7.932], [-2.522, 3.762, 7.935], [2.521, 6.297, 7.952], [-0.005, 3.777, 8.08], [-0.003, 1.262, 8.09], [-0.004, 6.308, 8.095], [0.001, 8.815, 8.096], [-3.696, 6.291, 8.875], [-1.346, 6.31, 8.883], [1.325, 3.79, 8.898], [-1.333, 3.78, 8.904], [3.692, 3.789, 8.917], [-3.695, 3.772, 8.924], [1.336, 6.295, 8.94], [3.701, 6.304, 8.947], [1.672, 2.512, 9.658], [-1.673, 5.054, 9.668], [-1.73, 7.567, 9.701], [-3.306, 5.037, 9.699], [1.699, 5.037, 9.761], [1.698, 7.556, 9.76], [3.338, 5.039, 9.758], [-1.698, 2.528, 9.766], [-1.179, 5.07, 10.944], [1.183, 2.496, 10.939], [-1.386, 7.615, 11.022], [-3.639, 4.98, 11.025], [3.72, 5.039, 11.114], [1.321, 7.559, 11.119], [1.323, 5.055, 11.124], [-1.316, 2.508, 11.127], [0.204, 1.125, 11.989], [-0.205, 6.441, 12.007], [2.294, 3.492, 12.263], [-2.285, 4.069, 12.269], [2.52, 6.295, 12.462], [-2.476, 6.305, 14.063], [0.554, 5.174, 14.281], [-0.528, 2.325, 14.295], [3.632, 4.414, 14.361], [1.446, 8.12, 14.382], [-4.444, 5.31, 15.785], [-0.537, 7.232, 15.81], [-1.54, 4.266, 15.804], [2.539, 6.263, 15.928], [1.584, 3.248, 15.808], [-2.504, 6.268, 17.574], [1.483, 8.294, 17.571], [0.502, 5.224, 17.561], [-0.457, 2.282, 17.54], [3.608, 4.249, 17.578], [-4.511, 5.28, 19.246], [-0.482, 7.267, 19.249], [-1.491, 4.241, 19.234], [2.538, 6.264, 19.244], [1.546, 3.25, 19.253], [-2.441, 6.281, 20.901], [1.508, 8.314, 20.853], [0.532, 5.239, 20.898], [-0.48, 2.199, 20.899], [3.522, 4.268, 20.927], [-4.492, 5.284, 22.694], [-0.414, 7.312, 22.697], [-1.488, 4.191, 22.623], [2.485, 6.292, 22.698], [1.52, 3.207, 22.72]]}, "structure_relaxed_in_r2scan": {"lattice_angstrom": [[5.035, 5.035, 0.0], [-5.035, 5.035, 0.0], [0.117, 2.672, 35.798]], "species": ["Pt", "Pt", "Pt", "Pt", "Pt", "Sc", "Sc", "Sc", "Sc", "O", "O", "O", "O", "O", "O", "O", "O", "C", "C", "C", "C", "C", "C", "C", "C", "C", "C", "C", "C", "C", "C", "C", "C", "C", "C", "C", "C", "C", "C", "C", "C", "C", "C", "C", "C", "C", "C", "C", "C", "C", "C", "C", "C", "C", "C", "C", "C", "C", "C", "C", "C", "C", "C", "C", "C", "C", "C", "C", "C", "C", "C", "C", "C", "C", "C", "C", "C", "C", "C", "C", "C", "C", "C", "C", "C", "C", "C", "C", "C", "C", "C", "C", "C", "C", "C", "C", "C", "C", "C", "C", "C", "C", "C", "C", "C", "C", "C", "C", "C", "C", "C", "C", "C", "C", "C", "C", "C", "C", "C", "C", "C", "C", "C", "C", "C", "C", "C", "C", "C", "C", "C", "C", "C", "C", "C", "C", "C", "C", "C", "C", "C", "C", "C", "C", "C", "C", "C", "C", "C", "C", "C", "C", "C", "C", "C", "C", "C", "C", "C", "C", "C", "C", "C", "C", "C", "C", "C", "C", "C", "C", "C", "C", "C", "C", "C", "C", "C", "O", "O", "O", "O", "O", "O", "O", "O", "Sc", "Sc", "Sc", "Sc", "Sc", "Pt", "Pt", "Pt", "Pt", "Pt", "Sc", "Sc", "Sc", "Sc", "Sc", "Pt", "Pt", "Pt", "Pt", "Pt", "Sc", "Sc", "Sc", "Sc", "Sc", "Pt", "Pt", "Pt", "Pt", "Pt", "Sc", "Sc", "Sc", "Sc", "Sc"], "cartesian_positions_angstrom": [[-2.509, 3.529, -11.747], [-1.601, 6.71, -11.805], [0.323, 2.549, -11.731], [1.463, 5.661, -11.62], [4.367, 4.633, -11.638], [1.293, 3.768, -9.481], [1.197, 8.823, -9.464], [-1.26, 1.289, -9.342], [-1.261, 6.269, -9.235], [2.47, 7.559, -8.39], [-2.571, 5.02, -8.384], [0.047, 5.01, -8.385], [0.027, 2.529, -8.376], [2.49, 2.52, -8.374], [0.016, 7.558, -8.37], [2.507, 5.036, -8.376], [0.011, 0.019, -8.366], [2.081, 7.55, -7.068], [0.442, 5.033, -7.064], [0.432, 2.519, -7.061], [0.431, 7.552, -7.056], [-2.963, 5.037, -7.061], [2.093, 5.038, -7.063], [2.082, 2.516, -7.057], [-4.612, 5.046, -7.054], [-2.6, 3.777, -6.243], [0.08, 3.778, -6.239], [0.078, 6.293, -6.244], [2.441, 6.295, -6.244], [0.077, 8.813, -6.236], [2.44, 3.776, -6.238], [-2.599, 6.294, -6.243], [0.077, 1.265, -6.238], [-1.26, 3.778, -5.429], [-1.259, 8.811, -5.425], [-1.26, 6.292, -5.425], [3.776, 6.297, -5.423], [1.259, 6.294, -5.264], [1.259, 3.778, -5.26], [-3.777, 3.776, -5.259], [-3.778, 6.295, -5.261], [-1.26, 5.035, -4.498], [-1.259, 7.552, -4.498], [3.776, 5.036, -4.498], [-1.259, 2.52, -4.498], [1.259, 5.037, -4.408], [-3.776, 5.037, -4.407], [1.259, 2.518, -4.408], [1.259, 7.552, -4.408], [0.0, 0.0, -3.561], [0.0, 2.518, -3.561], [-2.518, 2.518, -3.561], [-2.518, 5.036, -3.561], [2.518, 2.518, -3.561], [2.518, 5.036, -3.561], [0.0, 5.036, -3.561], [0.0, 7.553, -3.561], [0.0, 1.259, -2.67], [0.0, 3.777, -2.67], [-2.518, 3.777, -2.67], [-2.518, 6.294, -2.67], [2.518, 3.777, -2.67], [2.518, 6.294, -2.67], [0.0, 6.294, -2.67], [0.0, 8.812, -2.67], [-3.777, 3.777, -1.78], [1.259, 1.259, -1.78], [-1.259, 1.259, -1.78], [-1.259, 3.777, -1.78], [-1.259, 6.294, -1.78], [3.777, 3.777, -1.78], [1.259, 3.777, -1.78], [1.259, 6.294, -1.78], [-3.777, 5.036, -0.89], [1.259, 2.518, -0.89], [-1.259, 2.518, -0.89], [-1.259, 5.036, -0.89], [-1.259, 7.553, -0.89], [3.777, 5.036, -0.89], [1.259, 5.036, -0.89], [1.259, 7.553, -0.89], [-2.518, 2.518, 0.0], [-2.518, 5.036, 0.0], [0.0, 0.0, 0.0], [0.0, 2.518, 0.0], [0.0, 5.036, 0.0], [0.0, 7.553, 0.0], [2.518, 2.518, 0.0], [2.518, 5.036, 0.0], [-2.518, 3.777, 0.89], [-2.518, 6.294, 0.89], [0.0, 1.259, 0.89], [0.0, 3.777, 0.89], [0.0, 6.294, 0.89], [0.0, 8.812, 0.89], [2.518, 3.777, 0.89], [2.518, 6.294, 0.89], [-1.259, 1.259, 1.78], [-1.259, 3.777, 1.78], [-3.777, 3.777, 1.78], [1.259, 1.259, 1.78], [1.259, 3.777, 1.78], [1.259, 6.294, 1.78], [-1.259, 6.294, 1.78], [3.777, 3.777, 1.78], [-1.259, 2.518, 2.67], [-1.259, 5.036, 2.67], [-3.777, 5.036, 2.67], [1.259, 2.518, 2.67], [1.259, 5.036, 2.67], [1.259, 7.553, 2.67], [-1.259, 7.553, 2.67], [3.777, 5.036, 2.67], [0.0, 0.0, 3.561], [0.0, 2.518, 3.561], [-2.518, 2.518, 3.561], [-2.518, 5.036, 3.561], [2.518, 2.518, 3.561], [2.518, 5.036, 3.561], [0.0, 5.036, 3.561], [0.0, 7.553, 3.561], [-0.001, 6.294, 4.446], [0.004, 1.259, 4.445], [0.001, 8.812, 4.446], [-0.001, 3.776, 4.446], [2.517, 6.294, 4.455], [-2.52, 3.776, 4.455], [2.521, 3.778, 4.455], [-2.515, 6.294, 4.454], [1.246, 3.776, 5.337], [-1.243, 1.258, 5.338], [1.244, 6.294, 5.341], [1.249, 1.259, 5.34], [-1.245, 6.293, 5.342], [-1.247, 3.773, 5.34], [-1.244, 8.815, 5.342], [1.246, 8.811, 5.343], [-3.792, 5.034, 6.231], [-1.242, 2.513, 6.232], [1.242, 2.52, 6.228], [1.246, 5.036, 6.23], [-1.247, 7.556, 6.229], [-1.243, 5.031, 6.228], [3.789, 5.038, 6.233], [1.248, 7.552, 6.232], [-2.516, 5.029, 7.066], [2.513, 2.523, 7.067], [2.517, 5.04, 7.076], [2.52, 7.55, 7.075], [0.002, 7.556, 7.172], [-0.004, 10.063, 7.176], [0.001, 5.042, 7.171], [0.001, 2.514, 7.175], [-2.519, 6.294, 7.908], [2.514, 3.788, 7.928], [-2.511, 3.765, 7.93], [2.52, 6.295, 7.941], [-0.0, 3.78, 8.09], [-0.002, 1.249, 8.096], [0.0, 6.303, 8.099], [-0.0, 8.808, 8.11], [-3.697, 6.284, 8.886], [-1.342, 6.304, 8.888], [1.327, 3.78, 8.906], [-1.325, 3.769, 8.91], [3.69, 3.783, 8.919], [-3.689, 3.771, 8.918], [1.339, 6.288, 8.93], [3.699, 6.298, 8.933], [1.664, 2.503, 9.672], [-1.663, 5.048, 9.674], [-1.746, 7.565, 9.716], [-3.289, 5.024, 9.716], [1.703, 5.028, 9.765], [1.688, 7.546, 9.749], [3.344, 5.042, 9.751], [-1.706, 2.521, 9.767], [-1.154, 5.08, 10.944], [1.151, 2.471, 10.94], [-1.442, 7.643, 11.05], [-3.597, 4.947, 11.05], [3.758, 5.059, 11.08], [1.278, 7.528, 11.079], [1.345, 5.029, 11.127], [-1.345, 2.522, 11.129], [0.226, 1.072, 12.013], [-0.232, 6.484, 12.021], [2.174, 3.431, 12.373], [-2.189, 4.12, 12.373], [2.517, 6.293, 12.395], [-2.471, 6.294, 14.081], [0.518, 5.172, 14.251], [-0.472, 2.369, 14.248], [3.637, 4.437, 14.316], [1.406, 8.109, 14.319], [-4.457, 5.321, 15.786], [-0.537, 7.238, 15.82], [-1.553, 4.249, 15.812], [2.54, 6.28, 15.872], [1.582, 3.274, 15.826], [-2.502, 6.278, 17.492], [1.469, 8.284, 17.538], [0.509, 5.232, 17.526], [-0.465, 2.288, 17.52], [3.601, 4.277, 17.568], [-4.5, 5.29, 19.194], [-0.494, 7.275, 19.203], [-1.5, 4.256, 19.179], [2.533, 6.282, 19.188], [1.547, 3.261, 19.208], [-2.45, 6.288, 20.842], [1.492, 8.31, 20.78], [0.524, 5.238, 20.827], [-0.481, 2.234, 20.813], [3.536, 4.305, 20.853], [-4.488, 5.306, 22.602], [-0.442, 7.323, 22.604], [-1.497, 4.216, 22.522], [2.483, 6.314, 22.588], [1.528, 3.224, 22.628]]}}], "notes_on_the_results": {"notes": ["the search could add or remove atoms at the chemical potentials given, as if from a reservoir, and the interface energy includes what that gained; had the two crystals been their only source, with pure elements left over, the same cells would give −5.23 J/m², or less if those elements reacted in turn"]}, "run_times": ["structure search with the learned potential PET-MAD, 2 runs (216 to 220 atoms): 1,569 to 2,400 s each on 16 vCPUs (AMD EPYC).", "r²SCAN relaxation in our DFT code (220 atoms): 573 s on 16 vCPUs (Intel Xeon).", "r²SCAN single point in our DFT code (220 atoms): 720 s on 16 vCPUs (Intel Xeon)."]}